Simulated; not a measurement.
{"series": "Core levels after a step on amorphous Ta₂O₅ with 4.7 OH per nm²: first TaL₅ binds at O–H and loses L as HL; and in this step the grafted group loses L as HL to another O–H", "what_changes": "the ligand L", "about": "These values are gathered from the members' own records, and the series may have further members that aren't given here. A pair of members is compared in the methods that have both. The methods disagree on it if two put it in opposite orders, each by more than any stated margin, and it's otherwise too close to tell if one is within that margin. Signs are counted likewise. A percentage is null where the mean size is within the margin. Agreement between methods doesn't show that they're right.", "quantities": [{"quantity": "Ta 4f7/2 binding energy from the clean face's vacuum level, in eV", "methods_and_checks": ["Plane-wave PAW DFT in VASP 6.6.1, as the difference of total energies with and without a core hole, corrected on a surface for the hole's periodic images. Each functional takes the same structure, which r²SCAN+rVV10 in our DFT code relaxed, mostly from a learned potential's proposal. Each element's binding energies are tied to one measured line, so the functionals' agreement on their size shows little, and it's their changes between members that test them. The runs have a frozen core, and on our test molecules r²SCAN's 2p shifts of Al, Si, P and S were on average 6 to 7% larger than all-electron PySCF's, by up to 0.6 eV, and some metals' were off by as large a share or more. A small shift whose initial- and final-state parts nearly cancel can be off by a larger one. A member with unlike atoms of an element gives the sort that its note names. Unless the quantity names an element, that atom can be of another element from one member to the next, as the one that binds comes first. Outside metals each face has its own zero, its vacuum level, so a change of binding energy between faces includes that of their potentials, and spectra wouldn't show it as it stands. Members can differ in their site and coverage, and their own records have the known errors."], "members": [{"member": "Cl", "note": "4f7/2 of Ta in Cl3Ta, bonded to 3 Cl, and to 3 O of the surface; its sort is unchecked against measurements", "r²SCAN": 30.65, "HSE06": 30.7, "PBEsol": 30.07}, {"member": "NMe₂", "note": "4f7/2 of Ta in C6H18N3Ta, bonded to 3 N, and to 2 O of the surface; its sort is unchecked against measurements", "r²SCAN": 30.28, "HSE06": 30.29, "PBEsol": 29.74}], "agreement": {"margin": 0.1, "all methods": {"on_each_member's_sign": {"agree": 2, "disagree": 0}, "on_each_pair's_order": {"agree": 1, "disagree": 0}}, "HSE06 against r²SCAN": {"on_each_member's_sign": {"agree": 2, "disagree": 0}, "on_each_pair's_order": {"agree": 1, "disagree": 0}, "mean_difference": 0.03, "mean_absolute_difference_as_percent_of_the_mean_size": 0.1, "mean_absolute_difference_in_changes_between_members_as_percent_of_their_mean_size": 10.8}, "PBEsol against r²SCAN": {"on_each_member's_sign": {"agree": 2, "disagree": 0}, "on_each_pair's_order": {"agree": 1, "disagree": 0}, "mean_difference": -0.56, "mean_absolute_difference_as_percent_of_the_mean_size": 1.8, "mean_absolute_difference_in_changes_between_members_as_percent_of_their_mean_size": 10.8}}}, {"quantity": "shift from the substrate's own line, of a surface atom that the species has changed, in eV", "methods_and_checks": ["Plane-wave PAW DFT in VASP 6.6.1, as the difference of total energies with and without a core hole, corrected on a surface for the hole's periodic images. Each functional takes the same structure, which r²SCAN+rVV10 in our DFT code relaxed, mostly from a learned potential's proposal. Each element's binding energies are tied to one measured line, so the functionals' agreement on their size shows little, and it's their changes between members that test them. The runs have a frozen core, and on our test molecules r²SCAN's 2p shifts of Al, Si, P and S were on average 6 to 7% larger than all-electron PySCF's, by up to 0.6 eV, and some metals' were off by as large a share or more. A small shift whose initial- and final-state parts nearly cancel can be off by a larger one. A member with unlike atoms of an element gives the sort that its note names. Unless the quantity names an element, that atom can be of another element from one member to the next, as the one that binds comes first. Outside metals each face has its own zero, its vacuum level, so a change of binding energy between faces includes that of their potentials, and spectra wouldn't show it as it stands. Members can differ in their site and coverage, and their own records have the known errors."], "members": [{"member": "Cl", "note": "1s of surface O bonded to Ta, and to Ta of the species; its sort is unchecked against measurements", "r²SCAN": -0.59, "HSE06": -0.64, "PBEsol": -0.6}, {"member": "NMe₂", "note": "1s of surface O bonded to 2 Ta, and to Ta of the species; its sort is unchecked against measurements", "r²SCAN": 0.45, "HSE06": 0.46, "PBEsol": 0.39}], "agreement": {"margin": 0.1, "all methods": {"on_each_member's_sign": {"agree": 2, "disagree": 0}, "on_each_pair's_order": {"agree": 1, "disagree": 0}}, "HSE06 against r²SCAN": {"on_each_member's_sign": {"agree": 2, "disagree": 0}, "on_each_pair's_order": {"agree": 1, "disagree": 0}, "mean_difference": -0.02, "mean_absolute_difference_as_percent_of_the_mean_size": 5.8, "mean_absolute_difference_in_changes_between_members_as_percent_of_their_mean_size": 5.8}, "PBEsol against r²SCAN": {"on_each_member's_sign": {"agree": 2, "disagree": 0}, "on_each_pair's_order": {"agree": 1, "disagree": 0}, "mean_difference": -0.035, "mean_absolute_difference_as_percent_of_the_mean_size": 6.7, "mean_absolute_difference_in_changes_between_members_as_percent_of_their_mean_size": 4.8}}}]}